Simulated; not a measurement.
{"formula": "Sn4SeS3", "space_group": "Pm", "property": "second-order optical susceptibility", "method": {"name": "r²SCAN perturbation theory to third order, for the electrons at low frequency with the ions held, on the structure from r²SCAN+rVV10", "program": "The DFT code, with our own scripts for the figures over directions", "known_error": "In our tests on CdTe, ZnGeP₂, GaAs and ZnO, whose gaps in r²SCAN are under 1.5 eV, the largest entries were 1.2, 1.2, 1.35 and 3.2 times those measured with infrared light (ZnO's by Zu et al., arXiv:2304.14532), and a smaller entry was far rougher."}, "notes": ["The response has local fields but no excitons, and keeps r²SCAN's own gap, which is about 1.0 eV on its k-mesh, though a mesh can miss the band edges.", "d is half of χ⁽²⁾, in Voigt's notation with x, y and z along a, b and c. Symmetry, and Kleinman's at low frequency, gives the entries that aren't listed, and all change sign in the inverted crystal.", "A powder's d is Kurtz and Perry's root mean square over orientations, which ignores phase matching. The largest d is a size, without its sign.", "Where a cation has a lone pair, as Pb, Bi and Sn can, r²SCAN can greatly overstate the polar distortion, as it did in PbTiO₃ and Sn₂P₂S₆.", "The values leave out spin–orbit coupling."], "caution": "The crystal's structure or ground state is in some doubt; see the notes after the results.", "values": {"powder_d_pm_per_V": 11.5, "largest_d_with_pump_and_harmonic_polarised_alike_pm_per_V": 17.5, "light_polarised_for_that_d": "at θ = 77° from z and φ = 53° from x", "d_pm_per_V": {"d33": -15.2, "d12": 12.4, "d11": 6.66, "d32": 6.3, "d31": 2.06, "d13": 0.94}, "refractive_indices_for_light_polarised": {"at θ = 88° from z and φ = 0° from x": 3.495, "at θ = 2° from z and φ = 180° from x": 3.623, "along b": 3.753}, "miller_ratio_pm_per_V": 0.006}, "structure": {"cell": {"a": 4.498, "b": 3.996, "c": 11.243, "beta": 90.02}, "sites": [["Sn", "1a", 0, 0, 0], ["Sn", "1a", 0.2268, 0, 0.5114], ["Sn", "1b", 0.4645, 0.5, 0.2675], ["Sn", "1b", 0.7296, 0.5, 0.7713], ["Se", "1a", 0.8785, 0, 0.2418], ["S", "1a", 0.3499, 0, 0.7413], ["S", "1b", 0.3758, 0.5, 0.0357], ["S", "1b", 0.8476, 0.5, 0.543]], "relaxed_in": "r²SCAN+rVV10", "starting_structure": "a calculated one from the Open Quantum Materials Database"}, "ground_state": {"method": "r²SCAN+rVV10", "program": "dft", "energy_above_hull_meV_per_atom": 4, "magnetic_order": "none"}, "notes_on_the_results": {"notes": ["Miller's ratio is the powder's d over the cube of the mean linear susceptibility. The run bounds its own numerical error at 0.02 pm/V in an entry of d.", "The remaining notes are on the crystal's structure and ground state.", "At its size, the gap in r²SCAN+rVV10 is typically 20 to 40% too narrow, by our tests, and can be under half the real one."]}, "run_times": {"this_property": ["r²SCAN DFPT Raman tensors and χ⁽²⁾ with their ground state (8 atoms, 60 k-points, 1,344-point k-mesh for the density and further k-points of its own for the field's response): 44 min on 16 vCPUs (Intel Xeon)."]}}